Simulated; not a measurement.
{"formula": "Mg2Pd3Ag", "space_group": "P4/mmm", "property": "relaxed structure and formation energy", "method": {"name": "r²SCAN", "program": "dft", "known_error": "On alloys and other crystals with few anions or none in our tests, it missed measured formation enthalpies by 0.05 eV per atom and volumes by 1.5% on average. Its competing phases and elements may have used any of our builds. Put on one zero, their energies agreed within 0.13 meV per atom in nine of ten, but about one magnetic run in fifty ended in another state."}, "notes": ["DFT took every step of the relaxation. No distortion of lower symmetry was looked for, except any that an order of spins or orbitals brings, so the crystal may be unstable against one.", "The hull is built from a list of measured and predicted phases of these elements, in the same method. Most of those were relaxed by a learned potential and then loosely by DFT, which in a few left the potential's cell as it was.", "In our tests the cohesive energies of 22 transition metals missed by 0.4 eV per atom on average, and a compound carries its elements' errors in proportion.", "The states at the Fermi level are averaged over about 0.1 eV.", "A label such as Pd1 counts that element's sites, in the structure's order.", "The formation energy is relative to hcp Mg, fcc Pd (ferromagnetic in r²SCAN, unlike the real metal; the moments lower that metal by about 10 meV per Pd atom) and fcc Ag."], "caution": "Some of these results are doubtful; see the notes after them.", "values": {"formation_energy_eV_per_atom": -0.528, "energy_above_hull_meV_per_atom": 16, "cohesive_energy_eV_per_atom": 3.63, "band_gap_eV": 0.0, "states_at_fermi_level_per_eV_per_atom": 0.24, "unenhanced_sommerfeld_coefficient_mJ_per_K2_per_mol_of_atoms": 0.56, "density_g_per_cm3": 8.37, "volume_Å3_per_atom": 15.73, "magnetic_order": "none", "dimensions_of_bonding": 3, "is_polar": false, "nearest_neighbours_Å": {"Mg–Pd": 2.67, "Pd–Ag": 2.81}, "neighbours": {"Mg": "8 Pd (4 at 2.67 and 4 at 2.74 Å) and 4 Mg at 3.07 Å", "Pd1": "8 Mg at 2.74 Å and 4 Pd at 3.07 Å", "Pd2": "4 Mg at 2.67 Å, 4 Ag at 2.81 Å and 4 Pd at 3.07 Å", "Ag": "8 Pd at 2.81 Å and 4 Ag at 3.07 Å"}, "shortest_distances_of_other_pairs_Å": {"Mg–Ag": 3.35}, "lowest_mixture_of_other_formulas": [{"formula": "Mg2Pd3", "space_group": "C2/m", "share_of_atoms": 0.833, "formation_energy_eV_per_atom": -0.652, "structure_is_by_analogy": true}, {"formula": "Ag", "share_of_atoms": 0.167}], "energy_above_that_mixture_meV_per_atom": 16}, "structure": {"cell": {"a": 3.066, "c": 10.038}, "sites": [["Mg", "2g", 0, 0, 0.1665], ["Pd", "1c", 0.5, 0.5, 0], ["Pd", "2h", 0.5, 0.5, 0.3218], ["Ag", "1b", 0, 0, 0.5]], "relaxed_in": "r²SCAN", "before_relaxation": {"source": "a calculated one from the Alexandria database", "space_group": "P4/mmm", "cell": {"a": 3.052, "c": 10.431}, "sites": [["Mg", "2g", 0, 0, 0.166], ["Pd", "1c", 0.5, 0.5, 0], ["Pd", "2h", 0.5, 0.5, 0.3209], ["Ag", "1b", 0, 0, 0.5]]}}, "notes_on_the_results": {"notes": ["Started from a learned potential's guess instead, DFT relaxes the crystal into another form, which isn't clearly lower.", "Another structure of this formula, one from Alexandria in space group Cmmm, lies 15 meV per atom below the crystal. That structure has a formation energy of −0.542 eV per atom and 15.8 Å³ per atom, and is listed with 6 atoms in its primitive cell. On its own mesh of k-points, that structure's gap is zero in r²SCAN.", "No lower state came from starting with parallel spins."]}, "run_times": {"relaxation_and_ground_state": ["The learned potential PET-MAD, first guess at the structure, which DFT may not use (6 atoms): 11 s on 4 vCPUs (Intel Xeon).", "r²SCAN single point, 10 runs (6 atoms): from 12 s (324 k-points, spin-polarised, light settings) to 23 s (972 k-points) on 4 vCPUs (Intel Xeon), summing to 2.5 min.", "r²SCAN relaxation, 3 runs (6 atoms): from 13 s (243 k-points, 5 steps) to 34 s (392 k-points, 8 steps) on 4 vCPUs (Intel Xeon), summing to 74 s.", "r²SCAN single point with band energies (6 atoms, 486 k-points, bands at 234 k-points): 23 s on 4 vCPUs (Intel Xeon).", "Together these used 17 vCPU-minutes."]}}